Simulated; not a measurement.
{"formula": "V2NiGa", "space_group": "P4/mmm", "property": "magnetic moments under pressure", "method": {"name": "r²SCAN, from cells of slightly less and more volume with the shape and atoms relaxed, at 0 K", "program": "dft", "known_error": "In our tests of r²SCAN on three strongly magnetic metals, the net moment's fall with pressure was within 12% of the measured one in two of them, but three times too small in YFe₂, and in 29 crystals whose d ln m/d ln V was 1 or more, another meta-GGA found no magnetic order in half, and typically differed by a factor of two in the rest."}, "notes": ["r²SCAN can give V, Cr or Mn moments that are too large, or that the real metal lacks, and may then make it far too soft. In one test, on ten metals in which a third or more of the atoms were of those elements and had at least 1 μB, three bulk moduli were 24 to 43% below the measured ones, and the rest within 18%.", "The remaining notes are on the crystal's structure and ground state.", "r²SCAN can give a metal moments that are too large, or that the real one lacks, and can choose the wrong order."], "caution": "Some of these results are doubtful; see the notes after them.", "structure": {"cell": {"a": 3.545, "c": 4.069}, "sites": [["V", "2e", 0, 0.5, 0.5], ["Ni", "1a", 0, 0, 0], ["Ga", "1c", 0.5, 0.5, 0]], "relaxed_in": "r²SCAN", "starting_structure": "a calculated one from the Alexandria database"}, "values": {"log_moment_slope_with_log_volume": 3.83, "hydrostatic_bulk_modulus_GPa": 155}, "ground_state": {"method": "r²SCAN", "program": "dft", "energy_above_hull_meV_per_atom": 12, "magnetic_order": "antiferromagnetic"}, "notes_on_the_results": {"notes": ["With 2% less and more volume (steps of 0.02 in ln V), and the shape and atoms relaxed, in the same magnetic order, the pressure changes by +3.26 and −2.95 GPa, which is a bulk modulus of 155 GPa. Each 1% of volume changes a by 0.34% and c by 0.32%.", "The integral of the spin density's size, which is 0.59 μB per atom, changes by −7.80% when squeezed and by +7.53% when stretched, so d ln m/d ln V is 3.83.", "Its elastic constants didn't settle whether the structure is mechanically stable, and these results are for it with its symmetry kept.", "The remaining notes are on the crystal's structure and ground state.", "Another structure of this formula, one from Alexandria in space group Immm, lies 11 meV per atom below the crystal."]}, "run_times": {"this_property": ["r²SCAN relaxation in a fixed cell, 7 runs (8 atoms, 800 k-points, spin-polarised, 1 step): 8 to 19 s each on 16 vCPUs, summing to 85 s."]}}